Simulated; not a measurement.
{"formula": "Al2O3", "space_group": "Pbcn", "property": "point defect", "of": {"defect": "F on O's site", "site": ["O", "4c", 0, 0.9501, 0.25]}, "method": {"name": "r²SCAN supercell at one k-point, searched from several starting structures in PBEsol, corrected for its size, and set against HSE06's band edges", "program": "VASP 6.6.1, with our DFT code for the band edges and the permittivity, and pydefect 0.10.1 for the correction", "known_error": "Twenty donors' levels were 0.15 eV from measured ones on average, but the seven deeper than 0.1 eV were 0.4 off and the worst 1.4; formation energies were 0.5 eV off for Schottky and Frenkel pairs, nearly all in halides, and a like calculation of neutral oxygen vacancies was 0.8 eV off."}, "notes": ["Charges from +1 to −1 were calculated, in a supercell of 80 atoms whose images lie 9.6 Å apart. There, at one mean-value k-point, away from Γ, VASP relaxed twelve defect structures with PBEsol, and then, with r²SCAN, the best at each charge that the defect held. A relaxation stops, often at its first step in the second functional, once it is predicted to gain under 4 meV more in the first or 8 meV in the second, and that gain is counted. One that runs out of steps may have up to 50 meV left. The size correction (after Kumagai and Oba) uses a static permittivity of 9.9 to 13.8 by axis. Of two sites it is on the one that is lowest at a charge of +1, by 0.12 eV in PBEsol. Its other charges were started only there, and on another site its levels may differ.", "The remaining notes are on the crystal's structure and ground state.", "The gap in r²SCAN is typically 20 to 30% too narrow, by our tests."], "caution": "Some of these results are doubtful; see the notes after them.", "values": {"host_band_gap_eV": 7.49, "stable_charges": [1, 0], "further_charges_may_be_stable": true, "transition_levels": [{"charges": "+1/0", "above_valence_band_eV": null, "below_conduction_band_eV": null}], "formation_energy_with_fermi_level_at_valence_band_top_eV": {"+1": -3.77, "0": null}, "formation_energy_with_fermi_level_in_mid_gap_eV": -0.03, "growth_for_these_energies": {"favours_the_defect": "most", "chemical_potentials_from_elements_at_0_K_eV": {"F": -5.23, "O": -5.34}, "in_equilibrium_with": ["elemental Al", "solid AlOF from the Materials Project"]}, "unpaired_electrons": {"+1": 0, "0": 1}}, "structure": {"cell": {"a": 7.018, "b": 4.798, "c": 4.939}, "sites": [["Al", "8d", 0.1093, 0.2479, 0.031], ["O", "4c", 0, 0.9501, 0.25], ["O", "8d", 0.1541, 0.393, 0.3981]], "relaxed_in": "r²SCAN", "starting_structure": "a calculated one from the Materials Project"}, "ground_state": {"method": "r²SCAN", "program": "our DFT code", "energy_above_hull_meV_per_atom": 101, "magnetic_order": "none"}, "notes_on_the_results": {"notes": ["Aligned by the mean electrostatic potential, HSE06's valence-band top lies 0.89 eV below r²SCAN's, and its conduction-band bottom 0.02 eV above r²SCAN's, whose gap is 6.57 eV with the supercell's settings. Unless it is said below, a deep level stays put while those edges move, so its depth changes by that edge's shift.", "It isn't known whether the defect can turn negative.", "At a charge of +1, it has 4 Al at 1.94 to 2.13 Å, where O had 4 Al at 1.85 to 1.95 Å. At a charge of 0 the defect has the localised electron. 39% of its orbital is on one Al, with 22% in all on two O and 8% on one F nearby. The Al's 5 bonds to O, of 1.81 to 1.98 Å, lengthen by between 0.00 and 0.33 Å, and its bond to F, of 2.11 Å, lengthens by 0.38 Å.", "The following capture's numbers are only for information, and aren't settled, since the energy of one of its two charges isn't. At a charge of 0 the defect can capture a hole from the valence-band top, which frees 7.10 eV. The atoms then move, by 2.4 amu^½ Å in mass-weighted distance, and give 2.14 eV to phonons, so the emission peaks at 4.97 eV. Of that relaxation, 0.50 eV is the correction for the cell's size, mostly for the ions' polarisation beyond it. The motion and its forces are only those within the cell. By the forces that set off that motion, the phonons' mean energy is 69 meV, and so the Huang–Rhys factor is 31. That makes the band 0.90 eV wide at half its height in the cold, and 0.97 eV at 300 K. The two states' parabolas cross 2.9 eV up, which is the classical barrier to capture without light. Any error in HSE06's gap passes into these energies.", "At a charge of 0 the electron is loosely trapped. In our tests such ones came out up to 1.1 eV deeper than in HSE06, so that charge's energy and levels aren't settled.", "These numbers aren't settled, and are only for information. With the Fermi level at the valence-band top, the formation energy came out at 3.33 eV at a charge of 0. A localised carrier's energy is from an orbital of the distorted cell without it, and moves with its band edge from r²SCAN to HSE06. Counted from the valence-band top, the runs put the level (+1/0) at 7.11 eV.", "With the Fermi level at the valence-band top, the formation energy is 12.02 eV at a charge of −1. By these runs that charge is never stable, and in a larger cell the defect may not keep it.", "F₂ and O₂ are taken as no richer than at 1000 K and 1 bar, and all else is at 0 K. With the Fermi level less than 3.77 eV above the valence-band top its energy is below zero, so it would form until it had pushed the Fermi level back.", "Only the nearest neighbours are listed, so longer bonds may be left out. HSE06 often makes so wide a gap too narrow, by a few tenths of an eV or, in the widest, by over 2 eV, so levels may lie further from one edge or both than is given, and one just inside the true gap may be missed. The edges' error also passes into the formation energies of charged states, and of those with a shallow or localised carrier.", "The remaining notes are on the crystal's structure and ground state.", "The crystal lies 101 meV per atom above another structure of this formula, a measured one (COD 2300448) in space group R-3c."]}, "run_times": {"this_property": ["Our DFT code, r²SCAN single point (20 atoms, 72 k-points): 9 s on 4 vCPUs (Intel Xeon Platinum 8375C).", "Our DFT code, HSE06 single point (20 atoms, 32 k-points): 9 s on 16 vCPUs (AMD EPYC).", "Our DFT code, r²SCAN single point with band energies (20 atoms, 96 k-points, bands at 4 k-points): 6 s on 16 vCPUs (AMD EPYC).", "Our DFT code, r²SCAN DFPT Γ-point phonons, permittivity and Born charges with their ground state (20 atoms, 72 k-points, further k-points of its own for the field's response): 20 s on 16 vCPUs (AMD EPYC).", "pydefect, finite-size charge corrections, 15 runs: 2 to 3 s each on 4 vCPUs (AMD EPYC), summing to 41 s.", "Its runs, timed or not, include those on the perfect crystal, and any on an element, but not those behind its hull of competing phases."]}}